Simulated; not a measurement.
{"title": "On amorphous Al₂O₃ with 7.2 F per nm², Si(CH₃)₃(NMe₂) hands one NMe₂ to one Al atom, and leaves with one of the surface's halogen atoms", "sort": "barrier of a ligand exchange", "process": "A model of a step in thermal atomic layer etching. Materials and reagents are varied systematically, so this pair needn't be a known or workable etch.", "equation": "F* + Si(CH₃)₃(NMe₂) → NMe₂* + SiF(CH₃)₃", "notation": "A star marks what is bound to the surface. Each gas is the one written molecule, though some would condense or form dimers, as those of Al and Ga do strongly. NMe₂ is dimethylamide.", "surface": "amorphous Al₂O₃ with 7.2 F per nm². The reacting atom is one of the top Al atoms, chosen for its bonds to F. It starts with 2 O and 2 F as neighbours, of which 1 F is terminal. Only paths that hand the ligand to that atom were searched.", "series": [{"series": "On fluorides and fluorinated surfaces, Si(CH₃)₃(NMe₂) hands one NMe₂ to a metal atom, and leaves with one of the surface's halogen atoms", "what_changes": "the surface", "here": "amorphous Al₂O₃ with 7.2 F per nm²"}, {"series": "On surfaces of Al₂O₃ that end in a halide, Si(CH₃)₃(NMe₂) hands one NMe₂ to a metal atom, and leaves with one of the surface's halogen atoms", "what_changes": "the face or the site", "here": "amorphous Al₂O₃ with 7.2 F per nm²"}, {"series": "On amorphous Al₂O₃ with 7.2 F per nm², Si(CH₃)₃L hands one L to one Al atom, and leaves with one of the surface's halogen atoms", "what_changes": "the ligand L", "here": "NMe₂"}], "method": {"slab": "The slab was cut from a glass that the learned potential PET-MAD-S 1.6 quenched from the melt, and that r²SCAN+rVV10 relaxed to zero stress. Its lower part is held, and carries three split water molecules. That potential placed the water, and annealed the slab, and r²SCAN+rVV10 then chose among several forms. The top's F atoms took the places of the hydroxyls from four split water molecules. A search with that potential then led to a lower form of its top, which DFT confirmed and relaxed. For this record DFT relaxed all but the 52 held atoms of the slab's 103 (Al₃₆H₆O₅₃F₈), in a periodic cell of 10.36 by 10.70 Å at 90° (1.11 nm²) that is 27.5 Å high.", "dft": "Plane-wave PAW DFT, with a cutoff of 570 eV (around which the plane waves fade out), the Γ point alone, Gaussian smearing of 0.02 eV and a dipole correction. Each gas is one molecule in a box, at the same cutoff. Structures were converged on r²SCAN+rVV10's own forces, to 0.03 eV/Å unless a doubt says otherwise, by our optimiser, in which a learned potential only chooses the next point. Each energy is then a single point with a search for lower electronic states, magnetic ones included. The values in HSE06-D3(BJ), rev-vdW-DF2, RPBE and ωB97M-V are such single points on r²SCAN+rVV10's structures, and not those methods' own minima or saddles. RPBE has no dispersion term, so can put a state that dispersion binds, as it does a large adsorbed molecule, far too high.", "search": "Paths were searched with the potential PET-MAD (PET-MAD-S 1.6, learned from r²SCAN without spin), with D3(BJ) added. From 13 choices of reacting atoms it relaxed 224 poses with the bonds half made, tried to climb from 36 of them to saddles, and drove the bonds from 20 other starts, and found 31 paths, repeats included. The choices were of these sorts: Si goes to a terminal F of the same Al atom; Si goes to a terminal F that isn't bonded to that Al atom; Si goes to a bridging F of the same Al atom; Si goes to a bridging F that isn't bonded to that Al atom. 4 of the lowest paths were then tried in DFT. The record gives one that runs downhill from the gas if there is one, and otherwise the lowest, preferring those without side reactions. Each saddle has a negative curvature in DFT, and was followed down on both sides. A lower path, or another reaction altogether, may exist. Any barrier between the gas and the path's start wasn't searched for in DFT. Where a path's products lie above its saddle, it was ranked mostly by their energy in the potential. The potential also searched for deeper bound states, from about 30 starts in which the ligand had already passed. By the potential, none was deep enough for its rise to the products to exceed the path's largest. DFT relaxed the adsorbed complex from a given start, which came from this gas on another form of this face.", "zero_point_terms": "They are harmonic, from the vibrations of 12 atoms at and around the reacting bonds, with all the others held. None is given for a value whose free molecule isn't wholly among those atoms.", "warnings": "The optimiser's points go through the program's interface for dynamics, which can warn of a trajectory's energy whenever the search jumps to an unrelated structure. A real change of electronic state at a given structure shows against its single point, and is then listed as a doubt."}, "known_errors": ["This sort missed our check against the temperatures at which chlorosilanes begin to exchange Cl for F on fluoride powders, which tests only an order. Over 14 cases, the path's highest point over the free reagent in r²SCAN+rVV10 put 16 of 22 like pairs (73%) in the measured order, where the mark was 75% and chance gives 50%. No other reagent or sort of surface was tested. Si(CH₃)₄, which doesn't react, lay above SiCl₄ on 5 of the 5 fluorides that have both values, where the mark was 5 of 6. No single step's measured barrier was found.", "A search with twice the effort and another seed led DFT to a highest saddle or a product over 0.1 eV lower in 8 of 28 repeated cases (by up to 1.19 eV), and to another sort of outcome in 3. On bare oxides alone, it found a lower one in 4 of 7. A finer k-mesh changed 14 cases' energies by 0.003 eV on average (0.4% of their mean size), and by at most 0.01.", "Molecules and crystals passed our check of the changes between like cases, against measured or tabulated enthalpies, which include the vibrations that these energies lack. r²SCAN+rVV10's mean errors, with their shares of the enthalpies' mean size, were 0.17 eV (5%) for 19 sublimations of halides, 0.10 eV (9%) for 13 gaseous dimers and adducts, 0.31 eV (33%) for 9 gas reactions that each exchange two to four F for Cl (half of it from InF₃ alone) and 0.33 eV (35%) for 4 reactions that form gaseous acetylacetonates. In the first two groups its values mostly lie above the enthalpies. On r²SCAN+rVV10's structures the four shares were 4, 8, 50 and 52% in HSE06-D3(BJ); 11, 10, 39 and 46% in rev-vdW-DF2; 43, 42, 41 and 53% in RPBE; 4, 5, 35 and 24% in ωB97M-V.", "Energies are electronic ones, extrapolated to no smearing, with no zero-point, thermal or entropy terms and no spin–orbit coupling. They hold for this slab and coverage, and the slab's size wasn't varied for this case."], "doubts": ["This is one patch of 1.1 nm² of one glass, whose sites differ from each other and from other patches'.", "Some of these results are doubtful; see the notes after them."], "reacting_bonds": {"site_and_mechanism": "Si goes to a terminal F of the same Al atom", "bonds_to_form": ["N117–Al84", "Si104–F101"], "bonds_to_break": ["Si104–N117"], "bonds_free_to_break_or_stay": ["F101–Al84"]}, "outcome": "One saddle was found on the path. The step's largest rise is from the adsorbed complex to the products apart.", "values": [{"quantity": "barrier", "definition": "The energy of the saddle less that of the adsorbed complex. The path itself starts 0.50 eV above the latter, and no barrier between those two was calculated.", "eV": {"r²SCAN+rVV10": 1.57, "HSE06-D3(BJ)": 1.62, "rev-vdW-DF2": 1.6, "RPBE": 1.52, "ωB97M-V": 1.65}, "agreement": "The slab's 4 methods with dispersion span 0.08 eV, or 5% of r²SCAN+rVV10's value.", "zero_point_term_to_add_eV": {"r²SCAN+rVV10": -0.01}}, {"quantity": "saddle's energy from the gas", "definition": "The energy of the saddle less that of the reactants apart. It's negative where the saddle lies below the gas's level.", "eV": {"r²SCAN+rVV10": -0.22, "HSE06-D3(BJ)": -0.21, "rev-vdW-DF2": -0.09, "RPBE": 0.93, "ωB97M-V": -0.23}, "agreement": "The slab's 4 methods with dispersion agree on the sign, and span 0.14 eV, or 64% of r²SCAN+rVV10's value. RPBE, without dispersion, has the opposite sign to r²SCAN+rVV10."}, {"quantity": "reverse barrier", "definition": "The energy of the saddle less that of the path's end.", "eV": {"r²SCAN+rVV10": 0.28, "HSE06-D3(BJ)": 0.33, "rev-vdW-DF2": 0.3, "RPBE": 0.39, "ωB97M-V": 0.29}, "agreement": "The slab's 4 methods with dispersion span 0.05 eV, or 18% of r²SCAN+rVV10's value.", "zero_point_term_to_add_eV": {"r²SCAN+rVV10": -0.02}}, {"quantity": "largest rise", "definition": "Each method's own largest rise from one state to a later one, between the reactants and the products, among the states that it calculated. In r²SCAN+rVV10 it's from the adsorbed complex to the products apart.", "eV": {"r²SCAN+rVV10": 1.68, "HSE06-D3(BJ)": 1.68, "rev-vdW-DF2": 1.6, "RPBE": 1.52, "ωB97M-V": 1.74}, "agreement": "The slab's 4 methods with dispersion span 0.14 eV, or 8% of r²SCAN+rVV10's value."}, {"quantity": "adsorption energy", "definition": "The energy of the adsorbed complex less that of the reactants apart. It's negative where the gas binds, before it reacts. Only places near the reacting sites were searched.", "eV": {"r²SCAN+rVV10": -1.79, "HSE06-D3(BJ)": -1.83, "rev-vdW-DF2": -1.69, "RPBE": -0.59, "ωB97M-V": -1.87}, "agreement": "The slab's 4 methods with dispersion agree on the sign, and span 0.18 eV, or 10% of r²SCAN+rVV10's value. RPBE, without dispersion, has the same sign as r²SCAN+rVV10."}, {"quantity": "reaction energy", "definition": "The energy of the products apart less that of the reactants apart. It's negative where the step releases energy. The surface after was relaxed from this path's end, and may not be in its lowest form.", "eV": {"r²SCAN+rVV10": -0.11, "HSE06-D3(BJ)": -0.15, "rev-vdW-DF2": -0.09, "RPBE": 0.09, "ωB97M-V": -0.13}, "agreement": "The slab's 4 methods with dispersion agree on the sign, and span 0.06 eV, or 55% of r²SCAN+rVV10's value. RPBE, without dispersion, has the opposite sign to r²SCAN+rVV10."}, {"quantity": "reaction energy before anything leaves", "definition": "The energy of the path's end less that of the reactants apart.", "eV": {"r²SCAN+rVV10": -0.5, "HSE06-D3(BJ)": -0.54, "rev-vdW-DF2": -0.39, "RPBE": 0.55, "ωB97M-V": -0.52}, "agreement": "The slab's 4 methods with dispersion agree on the sign, and span 0.15 eV, or 30% of r²SCAN+rVV10's value. RPBE, without dispersion, has the opposite sign to r²SCAN+rVV10."}, {"quantity": "desorption energy of what leaves", "definition": "The energy of the products apart less that of the path's end. It includes the surface's relaxation afterwards, and no barrier to it was searched for.", "eV": {"r²SCAN+rVV10": 0.39, "HSE06-D3(BJ)": 0.39, "rev-vdW-DF2": 0.29, "RPBE": -0.46, "ωB97M-V": 0.39}, "agreement": "The slab's 4 methods with dispersion agree on the sign, and span 0.10 eV, or 26% of r²SCAN+rVV10's value. RPBE, without dispersion, has the opposite sign to r²SCAN+rVV10."}, {"quantity": "reaction energy once the surface has settled", "definition": "The same equation's energy, with the surface after in the lowest form that a separate search found for the ligand on that atom. It was relaxed by DFT, at a cutoff of 570 eV throughout, and no path to it was calculated. This record's doubts don't cover that form. In that form the metal atom has moved by 3.0 Å, and the value includes that.", "eV": {"r²SCAN+rVV10": -0.53, "rev-vdW-DF2": -0.68, "RPBE": -0.61, "HSE06-D3(BJ)": -0.52, "ωB97M-V": -0.67}, "agreement": "The slab's 4 methods with dispersion agree on the sign, and span 0.16 eV, or 30% of r²SCAN+rVV10's value. RPBE, without dispersion, has the same sign as r²SCAN+rVV10."}], "notes": ["No rate is given, since the barrier or the vibrations that were calculated don't support one."], "states": {"about": "All of these are r²SCAN+rVV10's, unless a key names another method. An atom's number is its place in the cell, and a bonded neighbour is any atom within about 1.3 times the sum of the covalent radii, which at a saddle can be a mere contact. Energies count from the surface before the step, with any arriving gas far away. An imaginary wavenumber is from DFT's curvature along a direction that the optimiser's model gave, so its size is a lower limit. A slab's gap and edges are those of the whole thin slab at its k-points, surface states and underside included, so they aren't the material's own. Where a molecule has no bound empty level, its LUMO is a state of its box. The dipole is the whole cell's, and is positive where its positive end is on top. A bond is called parted once it's over a fifth longer than at first, so its atoms can still be bonded neighbours.", "in_order": [{"state": "the surface before the step", "is": "a minimum", "lengths_Å": {"F101–Al84": 1.64}, "bonded_neighbours_Å": {"Al84": "F101 1.64, F100 1.75, O86 1.78, O87 1.80", "F101": "Al84 1.64"}, "bader_charges_e": {"Al84": 2.6, "F101": -0.87}, "gap_eV": {"r²SCAN+rVV10": 4.63, "HSE06-D3(BJ)": 5.66}, "band_edges_from_the_vacuum_eV": {"r²SCAN+rVV10": {"highest_filled": -8.27, "lowest_empty": -3.63}, "HSE06-D3(BJ)": {"highest_filled": -9.13, "lowest_empty": -3.47}}, "dipole_e_Å": -1.2}, {"state": "the arriving gas", "is": "a molecule of SiC₅H₁₅N", "lengths_Å": {"Si104–N117": 1.74}, "bonded_neighbours_Å": {"Si104": "N117 1.74, C113 1.87, C109 1.87, C105 1.88", "N117": "C119 1.45, C118 1.45, Si104 1.74"}, "bader_charges_e": {"Si104": 3.02, "N117": -1.51}, "homo_lumo_gap_eV": {"r²SCAN+rVV10": 4.76, "HSE06-D3(BJ)": 5.12}}, {"state": "the adsorbed complex", "is": "a minimum off the path, the lowest that was found with the gas whole, which may lie at another site", "energy_eV": -1.79, "lengths_Å": {"Si104–N117": 1.87, "N117–Al89": 2.02, "C119–Al89": 2.87}, "bonded_neighbours_Å": {"Al89": "F71 1.83, O90 1.83, O81 1.87, O78 1.90, O56 2.38, N117 2.02", "Si104": "C105 1.85, C109 1.85, C113 1.87, N117 1.87", "N117": "C118 1.50, C119 1.50, Si104 1.87, Al89 2.02", "C119": "H123 1.09, H125 1.09, H124 1.09, N117 1.50"}, "bader_charges_e": {"Al89": 2.59, "Si104": 2.97, "N117": -1.55, "C119": 0.31, "sum over the atoms from the gas": 0.07}, "gap_eV": {"r²SCAN+rVV10": 4.64, "HSE06-D3(BJ)": 5.68}, "dipole_e_Å": -0.39, "other_bonds_since_the_reactants": "Al89–N117 formed, and O56–Al89 and Al63–F100 parted"}, {"state": "the path's start", "is": "a minimum", "energy_eV": -1.3, "lengths_Å": {"N117–Al84": 2.02, "Si104–F101": 2.87, "Si104–N117": 1.85, "F101–Al84": 1.71}, "bonded_neighbours_Å": {"Al84": "F101 1.71, F100 1.84, O86 1.85, O87 1.86, N117 2.02", "F101": "Al84 1.71", "Si104": "C105 1.85, C109 1.86, C113 1.87, N117 1.85", "N117": "C118 1.49, C119 1.50, Si104 1.85, Al84 2.02"}, "bader_charges_e": {"Al84": 2.59, "F101": -0.89, "Si104": 2.97, "N117": -1.57, "sum over the atoms from the gas": 0.06}, "gap_eV": {"r²SCAN+rVV10": 4.64, "HSE06-D3(BJ)": 5.68}, "dipole_e_Å": -0.35, "other_bonds_since_the_reactants": "Al75–F100 formed, and Al63–F100 parted"}, {"state": "the saddle", "is": "a saddle", "energy_eV": -0.22, "lengths_Å": {"N117–Al84": 1.86, "Si104–F101": 1.78, "Si104–N117": 2.42, "F101–Al84": 1.91}, "angles_deg": {"Si104–N117–Al84": 89, "F101–Al84–N117": 80, "N117–Si104–F101": 69, "Al84–F101–Si104": 111}, "imaginary_wavenumber_per_cm": 79, "bonded_neighbours_Å": {"Al84": "F100 1.81, F101 1.91, O86 1.83, O87 1.84, N117 1.86", "F101": "Si104 1.78, Al84 1.91", "Si104": "F101 1.78, C105 1.86, C113 1.86, C109 1.88", "N117": "C118 1.46, C119 1.47, Al84 1.86"}, "bader_charges_e": {"Al84": 2.59, "F101": -0.91, "Si104": 2.98, "N117": -1.43}, "gap_eV": {"r²SCAN+rVV10": 2.61, "HSE06-D3(BJ)": 3.44}, "dipole_e_Å": -0.78, "other_bonds_since_the_reactants": "Al75–F100 formed, and Al63–F100 parted"}, {"state": "the path's end", "is": "a minimum", "energy_eV": -0.5, "lengths_Å": {"N117–Al84": 1.79, "Si104–F101": 1.69, "Si104–N117": 3.55, "F101–Al84": 2.01}, "bonded_neighbours_Å": {"Al84": "N117 1.79, O86 1.82, O87 1.85, F100 1.84, F101 2.01", "F101": "Si104 1.69, Al84 2.01", "Si104": "F101 1.69, C105 1.85, C109 1.85, C113 1.85", "N117": "C118 1.44, C119 1.44, Al84 1.79"}, "bader_charges_e": {"Al84": 2.58, "F101": -0.91, "Si104": 3.03, "N117": -1.47}, "gap_eV": {"r²SCAN+rVV10": 1.82, "HSE06-D3(BJ)": 2.68}, "dipole_e_Å": -0.62, "other_bonds_since_the_reactants": "Al75–F100 formed, and Al63–F100 parted"}, {"state": "the surface after the step", "is": "a minimum", "lengths_Å": {"N117–Al84": 1.76}, "bonded_neighbours_Å": {"Al84": "N117 1.76, F100 1.78, O86 1.80, O87 1.81", "N117": "C119 1.45, C118 1.45, Al84 1.76"}, "bader_charges_e": {"Al84": 2.56, "N117": -1.52}, "gap_eV": {"r²SCAN+rVV10": 2.12, "HSE06-D3(BJ)": 2.97}, "band_edges_from_the_vacuum_eV": {"r²SCAN+rVV10": {"highest_filled": -5.28, "lowest_empty": -3.15}, "HSE06-D3(BJ)": {"highest_filled": -5.95, "lowest_empty": -2.98}}, "dipole_e_Å": -0.91}, {"state": "the leaving gas", "is": "a molecule of SiC₃H₉F", "lengths_Å": {"Si104–F101": 1.61}, "bonded_neighbours_Å": {"F101": "Si104 1.61", "Si104": "F101 1.61, C113 1.86, C105 1.86, C109 1.86"}, "bader_charges_e": {"F101": -0.88, "Si104": 3.06}, "homo_lumo_gap_eV": {"r²SCAN+rVV10": 7.31, "HSE06-D3(BJ)": 7.63}}]}, "structures": {"about": "Positions in Å of the reacting groups and the atoms that hold them, with the vacuum along +z. The minima and saddles are r²SCAN+rVV10's. The slab is periodic in its plane, so two bonded atoms may be printed a cell apart.", "the path's start": "Al84 7.65 0.03 16.13; O86 7.49 1.81 15.65; O87 6.52 -0.63 14.81; F100 9.42 0.56 16.04; F101 8.12 -1.56 16.54; Si104 7.74 -0.67 19.24; C105 9.54 -0.32 19.02; H106 10.06 -0.61 19.94; H107 9.96 -0.89 18.19; H108 9.75 0.74 18.85; C109 7.33 -2.48 19.23; H110 7.54 -2.94 18.27; H111 7.95 -2.97 19.99; H112 6.28 -2.68 19.50; C113 7.17 0.02 20.89; H114 7.50 1.04 21.06; H115 6.09 -0.03 21.02; H116 7.61 -0.60 21.67; N117 6.78 0.23 17.94; C118 6.55 1.64 18.36; C119 5.44 -0.42 17.78; H120 7.51 2.14 18.53; H121 5.96 1.67 19.28; H122 6.01 2.17 17.58; H123 5.55 -1.42 17.39; H124 4.92 -0.46 18.75; H125 4.83 0.16 17.09", "the saddle": "Al84 7.57 0.13 16.20; O86 7.48 1.89 15.67; O87 6.57 -0.63 14.85; F100 9.34 0.50 16.01; F101 8.15 -1.57 16.85; Si104 8.38 -1.52 18.61; C105 9.42 -0.12 19.28; H106 10.30 -0.55 19.76; H107 9.77 0.57 18.51; H108 8.87 0.47 20.01; C109 9.58 -2.97 18.55; H110 10.42 -2.79 17.87; H111 10.00 -3.10 19.55; H112 9.12 -3.91 18.26; C113 7.03 -2.18 19.72; H114 6.47 -1.40 20.23; H115 6.31 -2.80 19.17; H116 7.50 -2.82 20.46; N117 6.80 0.17 17.89; C118 6.76 1.42 18.63; C119 5.45 -0.40 17.85; H120 7.72 1.93 18.62; H121 6.48 1.24 19.68; H122 6.01 2.11 18.22; H123 5.44 -1.37 17.34; H124 5.05 -0.54 18.86; H125 4.75 0.25 17.31", "the path's end": "Al84 7.41 0.19 16.24; O86 7.46 1.91 15.64; O87 6.57 -0.65 14.83; F100 9.22 0.50 16.16; F101 8.11 -1.55 16.95; Si104 8.95 -1.83 18.39; C105 8.76 -0.36 19.48; H106 9.36 -0.54 20.39; H107 9.14 0.55 19.02; H108 7.73 -0.19 19.79; C109 10.73 -2.07 17.95; H110 11.06 -1.32 17.23; H111 11.33 -1.95 18.85; H112 10.94 -3.06 17.54; C113 8.14 -3.36 19.04; H114 7.06 -3.21 19.17; H115 8.30 -4.22 18.39; H116 8.55 -3.61 20.02; N117 6.27 0.36 17.62; C118 5.93 1.60 18.28; C119 5.48 -0.73 18.14; H120 6.53 2.43 17.91; H121 6.09 1.54 19.37; H122 4.87 1.85 18.13; H123 5.67 -1.66 17.59; H124 5.69 -0.92 19.21; H125 4.41 -0.52 18.06"}, "notes_on_the_results": {"doubts": ["The path's start lies 0.50 eV above the adsorbed complex. No path up to it was converged, so a higher saddle may lie there.", "At the path's start F100 has already moved 1.1 Å, and bonded to a new metal atom. That move's saddle wasn't sought, and may be the higher one.", "In the adsorbed complex, from which the barrier counts, the gas is bonded to Al89 and not to the reacting site. It binds there by 1.79 eV in r²SCAN+rVV10, so much of that value may be its release, and not the reaction's own barrier.", "This path leaves the surface 0.42 eV above its lowest form, so its reaction energy, and any rise to its products, overstate what the exchange has to cost once the metal atom can move."]}, "run_times": ["search for a molecule's low forms with the learned potential OrbMol-v2, 2 runs (14 to 22 atoms): 22 to 108 s each on 8 vCPUs (AMD EPYC).", "search for the step's paths with the learned potential PET-MAD and D3(BJ) (125 atoms): 7,198 s on 16 vCPUs (AMD EPYC).", "r²SCAN+rVV10 relaxation, with the learned potential PET-MAD choosing the steps, 16 runs (103 to 125 atoms): 51 to 137 s each on 16 vCPUs (AMD EPYC, AMD EPYC 9755, Intel Xeon).", "r²SCAN+rVV10 single point, with a search for lower electronic states, 19 runs (103 to 125 atoms): 43 to 130 s each on 16 vCPUs (AMD EPYC, AMD EPYC 9755, Intel Xeon, Intel Xeon 6975P-C).", "r²SCAN+rVV10 relaxation of a molecule in the DFT code, with the learned potential PET-MAD choosing the steps, 3 runs (14 to 22 atoms): 24 to 84 s each on 8 vCPUs (AMD EPYC, Intel Xeon).", "r²SCAN+rVV10 single point of a molecule in the DFT code, with a search for lower electronic states, 5 runs (14 to 22 atoms): 28 to 99 s each on 8 vCPUs (AMD EPYC, AMD EPYC 9755, Intel Xeon).", "r²SCAN+rVV10 search for saddles and their ends in the DFT code, with the learned potential PET-MAD choosing the steps (125 atoms): 1,988 s on 16 vCPUs (Intel Xeon).", "rev-vdW-DF2 single point of a molecule in the DFT code, with a search for lower electronic states, 4 runs (14 to 22 atoms): 25 to 68 s each on 8 vCPUs (AMD EPYC, AMD EPYC 9755).", "RPBE single point of a molecule in the DFT code, with a search for lower electronic states, 4 runs (14 to 22 atoms): 15 to 38 s each on 8 vCPUs (AMD EPYC, AMD EPYC 9755).", "HSE06-D3(BJ) single point of a molecule in the DFT code, with a search for lower electronic states, 2 runs (22 atoms): 17 to 21 s each on one H200.", "ωB97M-V single point of a molecule in the DFT code, with a search for lower electronic states, 3 runs (14 to 22 atoms): 18 to 19 s each on one H200.", "HSE06-D3(BJ) single point of a molecule in the DFT code, with a search for lower electronic states, 2 runs (14 atoms): 38 to 49 s each on 8 vCPUs (AMD EPYC, AMD EPYC 9755).", "ωB97M-V single point of a molecule in the DFT code, with a search for lower electronic states (14 atoms): 81 s on 8 vCPUs (AMD EPYC).", "rev-vdW-DF2 single point, with a search for lower electronic states, 4 runs (103 to 125 atoms): 48 to 80 s each on 16 vCPUs (AMD EPYC, AMD EPYC 9755).", "RPBE single point, with a search for lower electronic states, 4 runs (103 to 125 atoms): 21 to 48 s each on 16 vCPUs (AMD EPYC, AMD EPYC 9755, Intel Xeon).", "HSE06-D3(BJ) single point, with a search for lower electronic states, 2 runs (103 atoms): 11 to 14 s each on one H200.", "ωB97M-V single point, with a search for lower electronic states, 2 runs (103 atoms): 21 to 22 s each on one H200.", "rev-vdW-DF2 single points on 4 structures in the DFT code, with a search for lower electronic states (125 atoms): 179 s on 16 vCPUs (Intel Xeon).", "RPBE single points on 4 structures in the DFT code, with a search for lower electronic states (125 atoms): 201 s on 16 vCPUs (Intel Xeon).", "HSE06-D3(BJ) single points on 4 structures in the DFT code, with a search for lower electronic states (125 atoms): 52 s on one H100.", "ωB97M-V single points on 4 structures in the DFT code, with a search for lower electronic states (125 atoms): 88 s on one H100.", "r²SCAN+rVV10 force constants by finite differences in the DFT code, 6 runs (103 to 125 atoms): 274 to 1,114 s each on 16 vCPUs (AMD EPYC, AMD EPYC 9755, Intel Xeon 6975P-C).", "r²SCAN+rVV10 force constants by finite differences in the DFT code, 2 runs (14 to 22 atoms): 149 to 302 s each on 8 vCPUs (AMD EPYC).", "search for bound states with the learned potential PET-MAD and D3(BJ), 2 runs (125 atoms): 451 to 624 s each on 16 vCPUs (AMD EPYC, AMD EPYC 9755).", "HSE06-D3(BJ) single point, with a search for lower electronic states, 2 runs (111 to 125 atoms): 22 to 23 s each on one H100.", "ωB97M-V single point, with a search for lower electronic states, 2 runs (111 to 125 atoms): 23 to 24 s each on one H100.", "search for low forms with the learned potential PET-MAD and D3(BJ), 3 runs (99 to 111 atoms): 2,087 to 3,802 s each on 16 vCPUs (AMD EPYC).", "search for low forms with the learned potential PET-MAD and D3(BJ) (103 atoms): 2,153 s on 32 vCPUs (Intel Xeon).", "r²SCAN+rVV10 relaxation of a molecule in the DFT code, with the learned potential OrbMol-v2 choosing the steps, 2 runs (14 to 22 atoms): 19 to 61 s each on 16 vCPUs (AMD EPYC).", "a run of the DFT code that needed more memory (14 atoms): 55 s on 8 vCPUs (AMD EPYC)."]}